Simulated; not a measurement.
{"formula": "Cu2MnGeTe2S2", "space_group": "C2", "property": "effective masses", "method": {"name": "r²SCAN without spin–orbit coupling or phonons, as the bare bands' conductivity masses, averaged over each edge's carriers at 300 K", "program": "The DFT code and BoltzTraP2 26.3.1", "known_error": "We have no test on magnets, whose masses depend strongly on the functional."}, "notes": ["A carrier's mass is the harmonic mean over directions.", "The distance to the next band is the least at one k-point, among the states within 0.1 eV of the edge.", "The masses are averaged over magnetic domains.", "Spin–orbit coupling on its heavy atoms can change the masses markedly.", "The moments are held in their order, which a real crystal may have lost at 300 K. Another order, even of nearly the same energy, can halve or double a heavy mass.", "The remaining notes are on the crystal's structure and ground state.", "r²SCAN can choose the wrong magnetic order, or give one to a crystal that really has none."], "caution": "Some of these results are doubtful; see the notes after them.", "structure": {"cell": {"a": 12.451, "b": 5.735, "c": 5.756, "beta": 116.05}, "sites": [["Cu", "4c", 0.2496, 0, 0.3016], ["Mn", "2a", 0, 0.5437, 0], ["Ge", "2b", 0, 0.9681, 0.5], ["Te", "4c", 0.1365, 0.237, 0.8784], ["S", "4c", 0.1272, 0.7549, 0.3899]], "relaxed_in": "r²SCAN", "starting_structure": "a calculated one from the Open Quantum Materials Database"}, "values": {"electron_mass_mₑ": 0.33, "electron_masses_by_direction_mₑ": {"at 10° from a": 0.26, "along b": 0.3, "at 10° from the normal to the ab plane": 0.52}, "electron_density_of_states_mass_mₑ": 0.29, "effective_density_of_conduction_states_at_300_K_per_cm3": 4e+18, "distance_to_the_next_conduction_band_of_its_spin_eV": 0.78, "hole_mass_mₑ": 1.2, "hole_masses_by_direction_mₑ": {"at 14° from the normal to the ab plane": 1.0, "at 14° from a": 1.2, "along b": 1.6}, "hole_density_of_states_mass_mₑ": 2.1, "effective_density_of_valence_states_at_300_K_per_cm3": 7.7e+19, "distance_to_the_next_valence_band_of_its_spin_eV": 0.01}, "ground_state": {"method": "r²SCAN", "program": "dft", "energy_above_hull_meV_per_atom": 69, "magnetic_order": "antiferromagnetic"}, "notes_on_the_results": {"notes": ["The gap of these bands, 0.61 eV, is well under HSE06's, 1.29, but HSE06 can overstate the gaps of such compounds, so either may be the nearer.", "The magnetic cell is twice as large as the crystal's primitive cell. That folds the bands, so the next band can be the same one, brought from another wavevector.", "The remaining notes are on the crystal's structure and ground state.", "Without a U, the gap in r²SCAN of a compound with moments on an open d shell can be several times too narrow."]}, "run_times": {"this_property": ["r²SCAN single point with band energies, 6 runs (16 atoms, 128 k-points, spin-polarised): from 38 s (bands at 1 k-point) to 3.5 min (bands at 293 k-points) on 16 vCPUs (AMD EPYC), summing to 12 min.", "BoltzTraP2, band interpolation and Boltzmann transport (16 atoms, 8 bands, 596 irreducible k-points): 8 s on 4 vCPUs (AMD EPYC).", "Together these used 3.2 vCPU-hours."]}}